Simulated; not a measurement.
{"formula": "Cu8Ge2As", "space_group": "Immm", "property": "plasma frequency and Fermi velocity", "method": {"name": "r²SCAN", "program": "The DFT code and BoltzTraP2 26.3.1", "known_error": "In our tests on 28 metals, its plasma frequencies missed the measured ones by 13% in the median and were mostly too high, most of all in the magnets Fe and FeSn, at 1.7 and 2.6 times the measured."}, "notes": ["BoltzTraP2 interpolated the bands from 598 irreducible k-points. The sums over the Fermi surface are at 300 K, without spin–orbit coupling. The plasma frequency is Drude's, unscreened. All electrons are taken to have one mean free path λ, which isn't calculated. Correlations that make electrons heavier are left out."], "values": {"plasma_frequency_eV": 5.8, "rms_fermi_velocity_1e5_m_per_s": 8.11, "resistivity_times_mean_free_path_1e-16_ohm_m2": 12.4, "lowest_plasma_frequency_eV": 5.03, "highest_plasma_frequency_eV": 6.35, "resistivity_times_mean_free_path_along_best_axis_1e-16_ohm_m2": 10.5, "resistivity_times_mean_free_path_along_worst_axis_1e-16_ohm_m2": 16.0}, "structure": {"cell": {"a": 4.036, "b": 5.965, "c": 12.034}, "sites": [["Cu", "4g", 0, 0.2781, 0], ["Cu", "4i", 0, 0, 0.1674], ["Cu", "8l", 0, 0.2335, 0.3421], ["Ge", "4j", 0.5, 0, 0.3261], ["As", "2b", 0, 0.5, 0.5]], "relaxed_in": "r²SCAN", "starting_structure": "a calculated one from the Alexandria database"}, "ground_state": {"method": "r²SCAN", "program": "dft", "energy_above_hull_meV_per_atom": 81, "magnetic_order": "none"}, "notes_on_the_results": {"notes": ["The plasma frequency is 6.35 eV along a, 5.94 along c and 5.03 along b, with a root mean square of 5.80. On their own k-mesh, these sums have 0.26 states per eV and atom at the Fermi level.", "The resistivity times λ is 10.5 × 10⁻¹⁶ Ω m² along a, 11.9 along c and 16.0 along b, with a harmonic mean of 12.4."]}, "run_times": {"this_property": ["r²SCAN single point with band energies, 5 runs (11 atoms, 320 k-points): from 8 s (bands at 93 k-points) to 32 s (bands at 320 k-points) on 16 vCPUs, summing to 96 s.", "BoltzTraP2, band interpolation and Boltzmann transport, 3 runs (11 atoms, 5 bands): from 8 s (249 irreducible k-points) to 10 s (598 irreducible k-points) on 4 vCPUs (AMD EPYC), summing to 28 s.", "Together these used 27 vCPU-minutes."]}}